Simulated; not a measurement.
{"material": "AlN with Ca on 16.7% of the cation sites and Hf on 16.7% of the cation sites, as a (0001) film at -3% biaxial strain", "series": ["AlN with 8 X on cation sites and 8 Hf on cation sites, in a cell of 48 formula units, as a film at -3% strain: the element X changes", "AlN with 8 Ca on cation sites and 8 X on cation sites, in a cell of 48 formula units, as a film at -3% strain: the element X changes", "AlN with n Ca on cation sites and n Hf on cation sites, in a cell of 48 formula units, as a film at -3% strain: the number n changes", "AlN with 8 Ca on cation sites and 8 Hf on cation sites, in a cell of 48 formula units, as a film: the strain changes"], "method": "Plane-wave PAW DFT in our DFT code, with static nuclei, in a neutral periodic cell of 48 formula units, Al32Ca8Hf8N48. Structures were searched with the learned potential PET-MAD, which also proposed the steps, and relaxed on r²SCAN+rVV10's forces at the k-point (¼, ¼, ¼). Values in r²SCAN, PBEsol and LDA are each relaxed again in that functional, on its own lattice, and HSE06's are single points on the r²SCAN+rVV10 structures. Energies, gaps and charges are taken on four k-points that include Γ, after a search for lower electronic states, which also tries spin in the main method, and in the others if the gap is narrow. A gap is between the last filled and the first empty level there, a defect's included. The smooth cutoff is centred at 570 eV, or 510 eV in HSE06. The film is a bulk cell with no surfaces, whose plane is held at this strain from the same composition's stress-free wurtzite phase (positive is tensile). Its height is free. The cations are in one fixed quasi-random arrangement. Coordinations are Hoppe's effective ones, with their weighted bond lengths. The layered structure is the wurtzite's own cell, relaxed with each column's mean buckling held at zero, so it needn't be a minimum. Two cells' levels are lined up by the mean electrostatic potential at their N atoms. There is no vibrational, surface or interface energy.", "known_errors": ["The checks against measurements give mean differences, for r²SCAN+rVV10 unless another method is named. Our marks were set beforehand. A value's is in brackets, and changes between compositions or stresses have to be within 50% of their size, with 80% going the right way.", "The lattice constant a, against AlScN and GaScN films: 0.8% off on 13 values (mark 1%); the changes are 31% off; 9 of 9 go the right way. This met our marks.", "The ratio c/a, against AlScN, AlBN, GaScN and ZnMgO films: 0.9% off on 20 values (mark 1.5%); the changes are 33% off; 12 of 12 go the right way. This met our marks.", "The HSE06 gap, against AlScN, AlBN, AlYN and ZnMgO films: 12% off on 13 values (mark 10%); the changes are 39% off; 7 of 8 go the right way. This missed our marks.", "The dopant's share past which rock salt is lower than wurtzite, against where it first appears in films: 33% off on 4 values (mark 25%). This missed our marks. It's 49% against 35 to 40% in AlScN, 37% against 58% in ZnMgO, and 19% against 30% in AlCrN.", "Other dopants weren't checked, nor the effects of vacancies or strain.", "VASP's r²SCAN+rVV10 differs by 1% on 7 energies (of 339 meV per formula unit on average).", "In undoped crystals, on 33 energies (of 350 meV per formula unit on average), the differences from the RPA are 3% for r²SCAN+rVV10, 5% for r²SCAN, 9% for PBEsol, 6% for LDA and 4% for HSE06.", "A doped cell's stress-free phases are searched twice, the second time harder. So a lower form may remain.", "Another quasi-random arrangement of the dopants changed 36 energies between phases by 5% on average, and 27 meV per formula unit at most."], "changes": {"from": "AlN with Ca on 16.7% of the cation sites and Hf on 16.7% of the cation sites, as a (0001) film at 0% biaxial strain", "the wurtzite phase's gap, in eV": {"r²SCAN+rVV10": 0.02, "r²SCAN": 0.01, "PBEsol": 0.02, "LDA": 0.04, "HSE06": 0.01, "methods_agree_on_the_sign": "too close to tell"}, "the wurtzite phase's last filled and first empty levels, in eV": {"HSE06": [-0.03, -0.02]}}, "phases": {"wurtzite": {"search": "PET-MAD relaxed 17 starts, of which 17 kept this phase, and r²SCAN+rVV10 refined 1.", "r²SCAN+rVV10": {"a_A": 3.199, "c_A": 5.292, "c_over_a": 1.654, "mean_u": 0.3768, "least_and_most_buckling_of_a_column_A": [0.34, 0.83], "volume_per_cation_site_A3": 23.45, "by_element": {"Al": {"coordination": 3.9, "bond_A": 1.89, "bader_charge_e": 2.49}, "Ca": {"coordination": 4.0, "bond_A": 2.253, "bader_charge_e": 1.42}, "Hf": {"coordination": 4.0, "bond_A": 2.03, "bader_charge_e": 2.28}, "N": {"coordination": 3.5, "bond_A": 1.924, "bader_charge_e": -2.28}}, "mean_stress_in_the_plane_GPa": -9.2}, "r²SCAN": {"a_A": 3.203, "c_A": 5.303}, "PBEsol": {"a_A": 3.204, "c_A": 5.294}, "LDA": {"a_A": 3.179, "c_A": 5.247}, "gap_eV": {"r²SCAN+rVV10": 2.17, "r²SCAN": 2.19, "PBEsol": 1.81, "LDA": 1.77, "HSE06": 2.95}}, "layered hexagonal (held flat)": {"not_found": "In r²SCAN+rVV10 it distorted past our own limit of 0.40 Å rms. It ended 0.47 Å rms from that lattice's sites. That end lies at +424.9 meV per formula unit from the wurtzite phase."}}, "r²SCAN+rVV10_structure_of_the_wurtzite_phase": {"cell_A": [[9.597, 0.0, 0.0], [0.0, 11.082, 0.0], [0.0, 0.0, 10.584]], "fractional_positions": {"Al": "0.9986 0.0110 0.9911; 0.1675 0.2432 0.9989; 0.0013 0.1557 0.2426; 0.9949 0.0093 0.5011; 0.1553 0.2589 0.5040; 0.9964 0.1707 0.7450; 0.1618 0.4157 0.7423; 0.9892 0.6717 0.2669; 0.1587 0.9287 0.2599; 0.9904 0.5005 0.5184; 0.9874 0.6683 0.7433; 0.1566 0.9181 0.7461; 0.3294 0.1655 0.2568; 0.5067 0.4078 0.2556; 0.5111 0.2524 0.4893; 0.3306 0.4950 0.0177; 0.5012 0.7383 0.9948; 0.5128 0.9238 0.2631; 0.5175 0.7524 0.5019; 0.5119 0.9030 0.7385; 0.8336 0.2452 0.9839; 0.6726 0.1573 0.2584; 0.6758 0.9984 0.5002; 0.8352 0.2460 0.5027; 0.6707 0.1650 0.7314; 0.8324 0.4125 0.7418; 0.6586 0.4954 0.9960; 0.8366 0.9226 0.2615; 0.6789 0.4992 0.5062; 0.8301 0.7568 0.5104; 0.6710 0.6637 0.7408; 0.8401 0.9254 0.7416", "Ca": "0.1642 0.3998 0.2556; 0.3441 0.9885 0.0049; 0.3438 0.0100 0.4902; 0.3319 0.1558 0.7391; 0.5092 0.4114 0.7562; 0.3387 0.6886 0.7694; 0.6664 0.0027 0.9900; 0.8065 0.7630 0.9861", "Hf": "0.9945 0.4953 0.9885; 0.1404 0.7588 0.0124; 0.1614 0.7551 0.5006; 0.5057 0.2501 0.0115; 0.3372 0.6740 0.2346; 0.3373 0.4937 0.5008; 0.8330 0.4073 0.2523; 0.6708 0.6683 0.2557", "N": "0.9965 0.9962 0.1830; 0.1643 0.2172 0.1740; 0.9975 0.1711 0.4290; 0.1476 0.4258 0.4624; 0.0030 0.0108 0.6798; 0.1405 0.2613 0.6799; 0.0023 0.1753 0.9311; 0.1762 0.4117 0.9432; 0.9829 0.5188 0.1832; 0.1471 0.7591 0.2123; 0.9843 0.6599 0.4464; 0.1389 0.9205 0.4329; 0.9952 0.5015 0.7012; 0.1341 0.7586 0.6863; 0.9980 0.6606 0.9209; 0.1471 0.9170 0.9285; 0.3378 0.9957 0.2325; 0.5075 0.2426 0.2096; 0.3263 0.2136 0.4288; 0.5268 0.4179 0.4334; 0.3334 0.9555 0.6982; 0.5212 0.2361 0.6577; 0.3341 0.1811 0.9493; 0.4909 0.4226 0.9720; 0.3545 0.4969 0.2003; 0.5127 0.7663 0.1784; 0.3489 0.6743 0.4344; 0.5346 0.9023 0.4335; 0.3147 0.4998 0.6847; 0.5292 0.7480 0.6697; 0.3213 0.6645 0.0010; 0.5110 0.8769 0.9120; 0.6736 0.9998 0.2082; 0.8344 0.2374 0.1745; 0.6769 0.1647 0.4353; 0.8382 0.4129 0.4466; 0.6728 0.9995 0.6820; 0.8356 0.2503 0.6824; 0.6707 0.1901 0.9105; 0.8175 0.4105 0.9313; 0.6641 0.4932 0.1825; 0.8395 0.7593 0.2090; 0.6772 0.6619 0.4458; 0.8398 0.9184 0.4453; 0.6953 0.5089 0.6767; 0.8318 0.7560 0.6919; 0.6348 0.6402 0.9199; 0.8574 0.9383 0.9120"}}, "run_times": ["one phase's search with PET-MAD, and its r²SCAN+rVV10 relaxations in our DFT code, 2 runs (96 atoms): 187 to 205 s each on 8 vCPUs (AMD EPYC).", "one phase's r²SCAN+rVV10 relaxations in our DFT code as a clamped film, with starts and steps from PET-MAD (96 atoms): 137 s on 8 vCPUs (AMD EPYC).", "one route's r²SCAN+rVV10 relaxations and elastic bands in our DFT code, with starts and steps from PET-MAD (96 atoms): 5,484 s on 8 vCPUs (AMD EPYC 9755).", "r²SCAN+rVV10 single points in our DFT code, with a search for lower electronic states and Bader charges (96 atoms): 609 s on 8 vCPUs (AMD EPYC 9755).", "the phases, bands and saddle relaxed again in r²SCAN, in our DFT code, with steps from PET-MAD (96 atoms): 3,414 s on 8 vCPUs (AMD EPYC 9755).", "r²SCAN single points in our DFT code, with a search for lower electronic states (96 atoms): 199 s on 8 vCPUs (AMD EPYC 9755).", "the phases, bands and saddle relaxed again in PBEsol, in our DFT code, with steps from PET-MAD (96 atoms): 2,107 s on 8 vCPUs (AMD EPYC 9755).", "PBEsol single points in our DFT code, with a search for lower electronic states (96 atoms): 59 s on 8 vCPUs (AMD EPYC 9755).", "the phases, bands and saddle relaxed again in LDA, in our DFT code, with steps from PET-MAD (96 atoms): 1,604 s on 8 vCPUs (AMD EPYC 9755).", "LDA single points in our DFT code, with a search for lower electronic states (96 atoms): 55 s on 8 vCPUs (AMD EPYC 9755).", "HSE06 single points in our DFT code, with a search for lower electronic states (96 atoms): 24 s on one H100."]}